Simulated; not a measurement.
{"material": "SrCo2Al9", "space_group": "P6/mmm (191)", "method": "Plane-wave PAW DFT in our DFT code, on a perfect, fully ordered crystal, which may really be disordered, or stable only at another pressure or temperature. The main method, r²SCAN, relaxed it at 0 K within its space group, and searched its primitive cell for a lower electronic or magnetic state. Its Fermi surface is in r²SCAN, PBEsol, LAK (the meta-GGA of Lebeda, Aschebrock and Kümmel), HSE06 and r²SCAN with spin–orbit coupling, all from that structure and any moments, with no further search. Spin–orbit coupling is left out unless it's named. The interpolated bands were cut into sheets at a row of energies, for a thermal mean at 295 K, and Chambers's formula was summed over the electrons' semiclassical orbits on them, without magnetic breakdown. Except in any section on phonons, the scattering isn't calculated. Every state is assumed to have either the same mean free path λ or the same relaxation time, whose size then cancels from the weak-field Hall coefficient.", "definitions": "The Hall tensor R is that of E = (R B) × J, and is negative for electrons. Its mean is a third of its trace. The Hall density is 1/|eR|, from that mean, and counts the carriers only for a single round pocket. ρλ is the resistivity times an equal path, and its mean is that of the mean conductivity. The Hall mobility is the size of the mean R over the mean resistivity, so in an anisotropic metal it mixes directions. It's left out where the anisotropy is extreme, or puts it above the mobility for every choice of axes. The ballistic conductance is per area of the named plane. x lies along a, y in the plane of a and b, and z at right angles to both.", "tests": "Our tests, as shares of a Hall tensor's largest component (or of 0.5e-10 m³/C, if that is more), for assumed scattering: in the main method, finer meshes and sheets moved about 4,000 metals' tensors at 0 K by a median 0.3%, about one in 100 by over 10%, and the worst by 56%. Our own sum over the triangles stands in for the orbits where the usual sheets failed, where ρλ differs over tenfold between directions, or where the tensors at 0 and 295 K lie very far apart. In PBEsol, VASP with BoltzTraP2 repeated 131 cells of up to 8 atoms within a median 2.5% for equal paths and 5% for equal times, though a tenth were over about 20% off, and the worst 73%. The finer settings moved the mean transverse magnetoresistance at 100 T nm by a median 0.3% of itself and up to 20%, where it's over 0.001%. HSE06's k-mesh is twice as coarse as the others', and neither it nor the phonons' meshes were tested.", "lab_check": "Our Hall coefficients missed their lab check, which was fixed beforehand for equal paths. In 15 nonmagnetic compounds at room temperature, two of them silicides and none an aluminide, the main method's differed from the measured ones by a median 59%, with one sign wrong, and 5 of 14 elements' signs were wrong too. For equal times the compounds' differed by 57%, with no sign wrong. With the phonons' own scattering they differed by 39%, with no sign wrong, in the 14 that gave a value. Most of the measurements are of films or were read off figures, and three doubtful ones were left out. Other studies of three of our worst misses, which we looked for only afterwards, differ from those used by up to tenfold and lie nearer to ours, so these figures may overstate our errors up to twofold.", "with_the_phonons'_scattering": "Its phonons weren't calculated, so its stability is unchecked too.", "Hall_coefficient_at_295_K_for_assumed_scattering_1e-10_m3_C": {"r²SCAN": {"equal_mean_free_paths": {"field along a": 12.8, "field along c": 6.59, "mean": 10.7}, "equal_relaxation_times": {"field along a": 11.4, "field along c": 11.2, "mean": 11.4}}, "PBEsol": {"equal_mean_free_paths": {"field along a": 12.7, "field along c": 6.49, "mean": 10.6}, "equal_relaxation_times": {"field along a": 12.6, "field along c": 9.62, "mean": 11.6}}, "LAK": {"equal_mean_free_paths": {"field along a": 13.0, "field along c": 6.12, "mean": 10.7}, "equal_relaxation_times": {"field along a": 11.4, "field along c": 11.0, "mean": 11.3}}, "HSE06": {"equal_mean_free_paths": {"field along a": 13.0, "field along c": 6.3, "mean": 10.8}, "equal_relaxation_times": {"field along a": 11.8, "field along c": 10.6, "mean": 11.4}}, "r²SCAN with spin–orbit coupling": {"equal_mean_free_paths": {"field along a": 12.9, "field along c": 6.58, "mean": 10.8}, "equal_relaxation_times": {"field along a": 11.7, "field along c": 11.3, "mean": 11.5}}}, "its_mean_for_equal_paths": {"sign": "All 5 methods with a value have it positive, though they share that assumption.", "range_across_methods_1e-10_m3_C": 0.2, "as_percent_of_their_mean_size": 1.9}, "from_that_mean": {"r²SCAN": {"sign": "as of holes", "Hall_density_1e22_per_cm3": 0.581, "Hall_density_per_atom": 0.101, "Hall_mobility_for_each_nm_of_path_cm2_V_s": 3.19}, "PBEsol": {"sign": "as of holes", "Hall_density_1e22_per_cm3": 0.587, "Hall_density_per_atom": 0.102, "Hall_mobility_for_each_nm_of_path_cm2_V_s": 3.22}, "LAK": {"sign": "as of holes", "Hall_density_1e22_per_cm3": 0.582, "Hall_density_per_atom": 0.101, "Hall_mobility_for_each_nm_of_path_cm2_V_s": 3.14}, "HSE06": {"sign": "as of holes", "Hall_density_1e22_per_cm3": 0.581, "Hall_density_per_atom": 0.101, "Hall_mobility_for_each_nm_of_path_cm2_V_s": 3.17}, "r²SCAN with spin–orbit coupling": {"sign": "as of holes", "Hall_density_1e22_per_cm3": 0.58, "Hall_density_per_atom": 0.101, "Hall_mobility_for_each_nm_of_path_cm2_V_s": 3.19}}, "by_band_in_r²SCAN_for_equal_paths": {"about": "The bands near the Fermi level, upwards in energy, but for those with next to no part. Two that a screw axis sticks together on a face of the zone count as one.", "bands": [{"percent_of_the_conductivity": 14.8, "part_of_the_mean_Hall_coefficient_1e-10_m3_C": 3.42}, {"percent_of_the_conductivity": 34.9, "part_of_the_mean_Hall_coefficient_1e-10_m3_C": 6.04}, {"percent_of_the_conductivity": 50.3, "part_of_the_mean_Hall_coefficient_1e-10_m3_C": 1.29}]}, "magnetoresistance": {"about": "The rise of the resistivity in a field, in % and to no finer than 0.001, for equal paths. It depends only on the field times the path. A mean is over fields and currents along x, y and z. These values have no lab check.", "transverse_mean": {"r²SCAN": {"100 T nm": 0.83, "1000 T nm": 23.0}, "PBEsol": {"100 T nm": 0.86, "1000 T nm": 24.0}, "LAK": {"100 T nm": 0.77, "1000 T nm": 23.0}, "HSE06": {"100 T nm": 0.79, "1000 T nm": 23.0}, "r²SCAN with spin–orbit coupling": {"100 T nm": 0.78, "1000 T nm": 23.0}}, "longitudinal_mean": {"r²SCAN": {"100 T nm": 0.29, "1000 T nm": 7.7}, "PBEsol": {"100 T nm": 0.31, "1000 T nm": 8.1}, "LAK": {"100 T nm": 0.26, "1000 T nm": 7.3}, "HSE06": {"100 T nm": 0.27, "1000 T nm": 7.2}, "r²SCAN with spin–orbit coupling": {"100 T nm": 0.26, "1000 T nm": 7.6}}, "in_r²SCAN_at_100_T_nm": {"field along x": {"current along x": 0.4, "current along y": 0.88, "current along z": 0.7}, "field along y": {"current along x": 0.89, "current along y": 0.38, "current along z": 0.69}, "field along z": {"current along x": 0.92, "current along y": 0.92, "current along z": 0.085}}}, "Fermi_surface": {"r²SCAN": {"rho_lambda_1e-16_ohm_m2": {"along a": 43.4, "along c": 23.2, "mean": 33.7}, "mean_speed_1e5_m_s": 7.61, "ballistic_conductance_1e15_S_m2": {"(0001)": 0.269, "(10-10)": 0.186, "(11-20)": 0.182, "(10-11)": 0.262}}, "PBEsol": {"rho_lambda_1e-16_ohm_m2": {"along a": 41.8, "along c": 23.2, "mean": 33.0}, "mean_speed_1e5_m_s": 7.29, "ballistic_conductance_1e15_S_m2": {"(0001)": 0.269, "(10-10)": 0.192, "(11-20)": 0.188, "(10-11)": 0.265}}, "LAK": {"rho_lambda_1e-16_ohm_m2": {"along a": 43.9, "along c": 23.6, "mean": 34.1}, "mean_speed_1e5_m_s": 7.56, "ballistic_conductance_1e15_S_m2": {"(0001)": 0.265, "(10-10)": 0.183, "(11-20)": 0.18, "(10-11)": 0.258}}, "HSE06": {"rho_lambda_1e-16_ohm_m2": {"along a": 44.0, "along c": 23.3, "mean": 34.0}, "mean_speed_1e5_m_s": 8.82, "ballistic_conductance_1e15_S_m2": {"(0001)": 0.265, "(10-10)": 0.183, "(11-20)": 0.179, "(10-11)": 0.26}}, "r²SCAN with spin–orbit coupling": {"rho_lambda_1e-16_ohm_m2": {"along a": 43.5, "along c": 23.3, "mean": 33.7}, "mean_speed_1e5_m_s": 7.59, "ballistic_conductance_1e15_S_m2": {"(0001)": 0.268, "(10-10)": 0.185, "(11-20)": 0.182, "(10-11)": 0.261}}}, "at_0_K": {"Hall_coefficient_1e-10_m3_C": {"r²SCAN": {"equal_mean_free_paths": {"field along a": 12.8, "field along c": 6.55, "mean": 10.7}, "equal_relaxation_times": {"field along a": 11.0, "field along c": 11.2, "mean": 11.0}}}, "largest_change_of_a_component_with_finer_meshes_and_sheets_in_r²SCAN": {"equal_mean_free_paths": {"1e-10_m3_C": 0.017, "percent_of_the_largest_component": 0.1}, "equal_relaxation_times": {"1e-10_m3_C": 0.017, "percent_of_the_largest_component": 0.2}}}, "copper_calculated_likewise": {"Hall_coefficient_at_295_K_1e-10_m3_C": {"with_the_phonons'_scattering": {"r²SCAN": -0.399, "PBEsol": -0.389, "RPBE": -0.477}, "equal_mean_free_paths": {"r²SCAN": -0.357, "PBEsol": -0.358, "LAK": -0.35, "HSE06": -0.375}, "equal_relaxation_times": {"r²SCAN": -0.452, "PBEsol": -0.453, "LAK": -0.444, "HSE06": -0.472}}, "transverse_magnetoresistance_at_100_T_nm_percent": {"r²SCAN": 0.027, "PBEsol": 0.027, "LAK": 0.027, "HSE06": 0.028}}, "structure_in_r²SCAN": {"conventional_cell": {"lengths_A": [7.85, 7.85, 3.899], "angles_deg": [90.0, 90.0, 120.0]}, "primitive_vectors_A": [[7.85, 0.0, 0.0], [-3.925, 6.7983, 0.0], [0.0, 0.0, 3.899]], "fractional_sites": [["Sr", 0.0, 0.0, 0.0], ["Co", 0.3333, 0.6667, 0.0], ["Co", 0.6667, 0.3333, 0.0], ["Al", 0.5, 0.0, 0.0], ["Al", 0.0, 0.5, 0.0], ["Al", 0.5, 0.5, 0.0], ["Al", 0.2152, 0.4304, 0.5], ["Al", 0.5696, 0.7848, 0.5], ["Al", 0.2152, 0.7848, 0.5], ["Al", 0.7848, 0.5696, 0.5], ["Al", 0.4304, 0.2152, 0.5], ["Al", 0.7848, 0.2152, 0.5]]}, "run_times": ["r²SCAN relaxation of the crystal, with a search for lower electronic states, in our DFT code (12 atoms): 49 s on 32 vCPUs (AMD EPYC).", "r²SCAN Fermi sheets at 295 K, with their orbits in a magnetic field, in our DFT code (12 atoms): 65 s on 16 vCPUs (AMD EPYC).", "r²SCAN Fermi sheets at 0 K, with their orbits in a magnetic field, in our DFT code, 2 runs (12 atoms): 18 to 67 s each on 16 vCPUs (Intel Xeon).", "PBEsol Fermi sheets at 295 K, with their orbits in a magnetic field, in our DFT code (12 atoms): 73 s on 16 vCPUs (Intel Xeon).", "LAK Fermi sheets at 295 K, with their orbits in a magnetic field, in our DFT code (12 atoms): 148 s on 16 vCPUs (Intel Xeon).", "HSE06 Fermi sheets at 295 K, with their orbits in a magnetic field, in our DFT code (12 atoms): 145 s on 16 vCPUs (Intel Xeon).", "r²SCAN with spin–orbit coupling Fermi sheets at 295 K, with their orbits in a magnetic field, in our DFT code (12 atoms): 64 s on 16 vCPUs (AMD EPYC)."]}